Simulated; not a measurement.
{"material": "amorphous SiO₂/largely crystalline HfO₂ with an oxide layer of 75% Sr and 25% Ho", "family": "dipole layers between amorphous silica and largely crystalline hafnia", "design": {"dopant": "Sr", "codopant": "Ho", "share": 25}, "added_cations_1e14_per_cm2": {"Ho": 1.81, "Sr": 5.44}, "method": "Learned potentials made this structure. NEP89 quenched the two films, and PET-MAD relaxed them, and then, with every mass set to 25 u, melted the middle of the stack at 5000 K, held it at 3200 K for 4.5 ps, cooled it to 1400 K in 9 ps and then to 100 K, and relaxed it. r²SCAN in our DFT code at 500 eV (PAW, Γ point, dipole correction) then relaxed it for up to 12 steps, towards 0.12 eV/Å. Atoms tagged 0 stayed where the potentials put them, and those tagged 2 moved as one body. The undoped stacks' and crystalline oxides' values were calculated beforehand in our DFT code, with the same PAW files. A threshold shift is the vacuum step of a blank, which is the same stack with a layer of HfO₂, less this stack's. The learned potential is poor for open 4f shells, so it melted Y in place of Ho, and only the DFT relaxation tells the two apart. There Ho is trivalent, with its 4f electrons held in the core, so their levels are left out of the gap.", "check_against_measurements": "This method missed its check: for six elements, differences between mean shifts were 0.32 V off, where 0.25 was allowed and predicting no change gives 0.44. That supports a large change's direction, and not its size. The other quantities are unchecked. No measured shift was compared for Ho. Measured with Sr alone, in other stacks: the most negative of five caps of unknown dose (Kirsch et al., Applied Physics Letters, 2008), whose shifts were 0.25 to 0.6 V in size (Sivasubramani et al., VLSI Symposium 2007).", "limits": "There is no silicon channel, gate metal or fixed charge, and the layer was put at the interface by hand. The potentials have no explicit long-range electrostatics. PET-MAD's energies favour large dipoles more than r²SCAN's do, so it probably exaggerates differences between layers. The slab's free faces can set its gap. The melt's height is fixed by an assumed volume for each oxide, which the added thickness mostly repeats.", "note": "This is one small glass. Its step scatters from glass to glass by 0.6 to 1.2 V, depending on the layer, so only the mean of many is a prediction. A state's shares are as our DFT code divides it among the atoms, and another division would give other shares.", "caution": "Some of these results are doubtful; see the notes after them.", "zero_of_the_shifts": "The blank only adds HfO₂ to HfO₂, which should shift nothing, yet its vacuum step lies 0.26 ± 0.05 V from that of the stack with no layer, for an unknown cause. So the zero of these shifts is unsure by about that much, and those from the blank were mostly more negative than the measured ones.", "threshold_shift_of_all_cells_V": {"mean": -0.954, "standard_error": 0.081, "cells": 128, "mean_from_the_stack_with_no_layer": -0.689}, "r2SCAN": {"vacuum_step_hafnia_less_silica_eV": -2.131, "slab_gap_eV": 3.058, "highest_filled_state_shares": {"Si": 0.04, "O": 0.95, "Hf": 0.0, "Sr": 0.01, "Ho": 0.0}, "lowest_empty_state_shares": {"Si": 0.0, "O": 0.39, "Hf": 0.61, "Sr": 0.0, "Ho": 0.0}, "threshold_shift_V": 0.109, "largest_force_left_eV_per_angstrom": 0.106, "dopants": {"Ho": {"effective_coordination_number": 5.12, "oxygen_bond_angstrom": 2.263, "share_of_its_oxygens_on_Si": 0.4, "share_of_its_oxygens_on_Hf": 0.8}, "Sr": {"effective_coordination_number": 5.01, "oxygen_bond_angstrom": 2.52, "share_of_its_oxygens_on_Si": 0.87, "share_of_its_oxygens_on_Hf": 0.22}}, "Si_O_Si_bridges": 38, "oxygens_on_one_Si": 20, "O_O_bonds": 0}, "structure_from_the_learned_potentials": {"cell_angstrom": [10.5, 10.5, 29.0], "elements": "Si O Si O Si O Si Si O O O Si O Si O O O Si O O O O Si O Si O O O O Si O O O O O O Si Si Si Si Si O O O O O Si O O O O O O O O O Si O O O Si Si O O O Si O Si O O Si Si O O Hf Hf O O Hf O Hf O O O O Hf Hf O Hf O Hf O O Hf O O O O O Hf O Hf O O O O Hf O O O O Hf O O Hf O O Hf Hf O O Hf O Hf Hf O Hf O O O Hf O O O Hf O O O O O O Hf Hf O O O Sr Ho O Sr O O O O O Ho Sr Sr O Sr Sr", "tags": "01010000111111011111110110011001001011101000011110000010000101001101001012122112212112211222111221112121111122121111221112221212122122122212122211111111111111111", "positions_angstrom": [[3.743, 9.258, 7.16], [5.597, 2.974, 10.884], [0.996, 9.025, 6.319], [0.582, 2.673, 11.479], [5.669, 6.847, 7.326], [3.729, 0.395, 7.374], [1.188, 6.043, 5.999], [9.689, 3.949, 5.768], [7.439, 8.276, 15.52], [0.877, 2.813, 15.48], [7.624, 4.242, 12.132], [8.725, 1.549, 9.219], [0.981, 7.247, 9.823], [1.516, 3.896, 10.753], [6.398, 7.084, 8.751], [5.122, 8.599, 16.518], [9.095, 1.394, 12.947], [3.028, 6.393, 16.848], [0.325, 4.416, 9.7], [9.426, 0.661, 10.467], [3.458, 5.119, 15.95], [0.813, 0.268, 12.451], [3.985, 4.706, 6.121], [5.761, 10.036, 14.372], [10.26, 1.334, 11.786], [5.349, 4.508, 5.195], [6.988, 3.467, 7.028], [9.099, 3.571, 14.483], [4.072, 0.926, 10.563], [10.188, 5.199, 8.433], [9.614, 4.097, 7.395], [2.41, 8.694, 12.702], [8.946, 6.193, 8.718], [3.477, 3.138, 6.359], [1.851, 5.084, 11.721], [4.702, 2.614, 8.441], [7.066, 3.676, 10.765], [5.877, 8.458, 15.098], [4.295, 2.388, 10.022], [4.295, 1.884, 7.056], [8.614, 2.037, 14.374], [2.595, 9.152, 6.011], [4.532, 5.652, 7.371], [8.241, 4.316, 5.062], [0.747, 9.041, 7.929], [2.876, 3.246, 10.155], [0.049, 4.188, 15.043], [5.271, 7.328, 14.138], [7.964, 7.05, 10.897], [8.18, 1.117, 6.024], [0.695, 7.567, 5.652], [9.844, 1.242, 8.034], [0.072, 10.287, 5.83], [0.232, 5.026, 5.182], [1.488, 9.628, 10.342], [2.716, 5.594, 5.595], [6.854, 4.629, 5.877], [5.634, 1.477, 6.244], [7.288, 1.22, 8.435], [8.328, 2.852, 10.057], [9.772, 1.103, 6.382], [5.734, 1.071, 15.024], [5.046, 8.304, 6.823], [3.22, 8.6, 8.553], [6.82, 4.84, 9.675], [7.507, 6.269, 9.6], [6.85, 6.189, 6.387], [1.723, 8.477, 9.183], [0.929, 5.877, 7.61], [10.278, 2.436, 5.584], [1.141, 9.211, 11.899], [7.044, 1.832, 6.939], [1.876, 6.036, 17.964], [3.083, 3.072, 21.925], [2.776, 10.122, 19.878], [1.834, 6.564, 23.511], [5.937, 4.818, 23.935], [1.744, 8.58, 19.087], [8.644, 10.077, 19.632], [0.687, 4.815, 23.938], [1.834, 3.066, 23.511], [9.19, 1.342, 20.33], [8.332, 3.066, 21.925], [10.116, 8.222, 16.165], [7.069, 5.427, 16.585], [9.746, 8.314, 22.407], [7.084, 3.066, 23.512], [8.79, 6.351, 14.323], [2.801, 2.966, 19.707], [0.69, 8.315, 23.932], [4.496, 8.318, 22.407], [5.611, 10.068, 22.122], [10.185, 4.995, 16.407], [8.345, 3.178, 19.836], [4.327, 1.8, 14.642], [0.689, 1.317, 23.934], [8.331, 6.569, 21.925], [4.048, 10.182, 18.362], [9.554, 3.045, 18.219], [2.963, 6.37, 19.805], [3.13, 4.82, 23.883], [8.357, 6.533, 19.824], [0.36, 6.563, 22.122], [9.899, 10.348, 18.101], [4.186, 8.218, 20.221], [9.336, 8.339, 20.298], [5.344, 8.516, 18.436], [9.534, 6.407, 18.257], [0.362, 3.067, 22.121], [3.08, 10.066, 21.924], [1.562, 0.291, 16.65], [9.747, 4.814, 22.408], [1.592, 3.092, 17.916], [4.263, 4.887, 20.154], [8.676, 6.646, 16.219], [1.732, 1.269, 19.806], [8.381, 1.32, 23.883], [1.833, 10.065, 23.508], [0.061, 1.56, 17.105], [6.791, 2.652, 18.76], [4.186, 2.93, 18.065], [9.747, 1.317, 22.407], [5.938, 1.316, 23.937], [7.082, 6.567, 23.51], [0.28, 4.744, 18.422], [3.131, 8.316, 23.882], [1.108, 8.926, 17.166], [3.131, 1.318, 23.876], [9.233, 1.137, 15.581], [8.378, 4.818, 23.88], [4.496, 4.818, 22.408], [9.644, 4.787, 20.255], [8.382, 8.317, 23.883], [8.331, 10.068, 21.926], [5.435, 1.249, 18.506], [5.61, 3.067, 22.123], [3.081, 6.567, 21.925], [5.939, 8.319, 23.934], [6.883, 7.349, 18.811], [0.358, 10.066, 22.122], [7.162, 4.89, 19.871], [4.499, 1.316, 22.406], [7.085, 10.067, 23.512], [5.61, 6.569, 22.12], [4.217, 6.628, 18.042], [6.981, 1.951, 14.389], [6.696, 5.177, 14.08], [5.807, 4.792, 18.234], [4.307, 1.4, 20.29], [9.846, 5.802, 12.166], [0.87, 5.096, 14.075], [1.717, 4.716, 20.012], [2.483, 7.728, 16.146], [10.266, 8.409, 12.141], [6.709, 10.117, 19.025], [2.996, 2.923, 16.122], [3.756, 0.194, 12.656], [2.797, 6.458, 13.486], [5.878, 1.041, 16.605], [9.397, 8.624, 9.802], [9.186, 9.232, 14.177]]}, "structure_after_r2SCAN": {"cell_angstrom": [10.5, 10.5, 29.0], "elements": "Si O Si O Si O Si Si O O O Si O Si O O O Si O O O O Si O Si O O O O Si O O O O O O Si Si Si Si Si O O O O O Si O O O O O O O O O Si O O O Si Si O O O Si O Si O O Si Si O O Hf Hf O O Hf O Hf O O O O Hf Hf O Hf O Hf O O Hf O O O O O Hf O Hf O O O O Hf O O O O Hf O O Hf O O Hf Hf O O Hf O Hf Hf O Hf O O O Hf O O O Hf O O O O O O Hf Hf O O O Sr Ho O Sr O O O O O Ho Sr Sr O Sr Sr", "tags": "01010000111111011111110110011001001011101000011110000010000101001101001012122112212112211222111221112121111122121111221112221212122122122212122211111111111111111", "positions_angstrom": [[3.743, 9.258, 7.16], [5.569, 2.992, 10.882], [0.996, 9.025, 6.319], [0.545, 2.69, 11.476], [5.669, 6.847, 7.326], [3.729, 0.395, 7.374], [1.188, 6.043, 5.999], [9.689, 3.949, 5.768], [7.364, 8.38, 15.557], [0.829, 2.92, 15.484], [7.581, 4.261, 12.135], [8.716, 1.556, 9.216], [0.988, 7.271, 9.841], [1.505, 3.89, 10.751], [6.398, 7.084, 8.751], [5.031, 8.732, 16.512], [9.027, 1.457, 12.923], [2.951, 6.49, 16.84], [0.322, 4.428, 9.703], [9.407, 0.668, 10.465], [3.395, 5.219, 15.94], [0.746, 0.297, 12.466], [3.985, 4.706, 6.121], [5.728, 10.159, 14.386], [10.209, 1.363, 11.783], [5.349, 4.508, 5.195], [6.988, 3.467, 7.028], [9.081, 3.663, 14.425], [4.079, 0.92, 10.56], [10.188, 5.199, 8.433], [9.614, 4.097, 7.395], [2.362, 8.745, 12.717], [8.946, 6.193, 8.718], [3.477, 3.138, 6.359], [1.847, 5.058, 11.744], [4.702, 2.614, 8.441], [7.04, 3.681, 10.766], [5.814, 8.588, 15.11], [4.281, 2.383, 10.017], [4.295, 1.884, 7.056], [8.559, 2.138, 14.338], [2.595, 9.152, 6.011], [4.532, 5.652, 7.371], [8.241, 4.316, 5.062], [0.747, 9.041, 7.929], [2.851, 3.221, 10.146], [-0.002, 4.284, 15.043], [5.224, 7.469, 14.128], [7.946, 7.043, 10.897], [8.18, 1.117, 6.024], [0.695, 7.567, 5.652], [9.844, 1.242, 8.034], [0.072, 10.287, 5.83], [0.232, 5.026, 5.182], [1.473, 9.663, 10.345], [2.716, 5.594, 5.595], [6.854, 4.629, 5.877], [5.634, 1.477, 6.244], [7.288, 1.22, 8.435], [8.307, 2.848, 10.068], [9.772, 1.103, 6.382], [5.678, 1.201, 15.026], [5.046, 8.304, 6.823], [3.22, 8.6, 8.553], [6.82, 4.833, 9.658], [7.505, 6.261, 9.594], [6.85, 6.189, 6.387], [1.722, 8.504, 9.194], [0.929, 5.877, 7.61], [10.278, 2.436, 5.584], [1.098, 9.255, 11.898], [7.044, 1.832, 6.939], [1.797, 6.112, 17.944], [2.957, 3.172, 21.917], [2.674, 10.22, 19.862], [1.708, 6.664, 23.503], [5.811, 4.918, 23.927], [1.635, 8.683, 19.072], [8.537, 10.175, 19.61], [0.562, 4.915, 23.93], [1.709, 3.166, 23.503], [9.067, 1.432, 20.326], [8.206, 3.166, 21.917], [10.029, 8.315, 16.144], [6.97, 5.521, 16.582], [9.62, 8.414, 22.399], [6.958, 3.166, 23.504], [8.706, 6.452, 14.32], [2.7, 3.064, 19.685], [0.564, 8.415, 23.924], [4.371, 8.418, 22.399], [5.486, 10.168, 22.114], [10.079, 5.069, 16.405], [8.243, 3.275, 19.823], [4.258, 1.906, 14.653], [0.564, 1.417, 23.926], [8.205, 6.669, 21.917], [3.955, 10.288, 18.359], [9.47, 3.125, 18.224], [2.866, 6.462, 19.793], [3.005, 4.92, 23.875], [8.264, 6.643, 19.804], [0.234, 6.663, 22.114], [9.792, 10.45, 18.087], [4.078, 8.32, 20.218], [9.23, 8.446, 20.296], [5.248, 8.622, 18.427], [9.457, 6.512, 18.25], [0.236, 3.167, 22.113], [2.955, 10.166, 21.916], [1.479, 0.375, 16.642], [9.621, 4.914, 22.4], [1.512, 3.189, 17.9], [4.165, 4.99, 20.144], [8.586, 6.737, 16.216], [1.627, 1.366, 19.788], [8.256, 1.42, 23.875], [1.707, 10.165, 23.5], [-0.01, 1.653, 17.088], [6.672, 2.767, 18.783], [4.089, 3.042, 18.041], [9.621, 1.417, 22.399], [5.813, 1.416, 23.929], [6.957, 6.667, 23.502], [0.182, 4.833, 18.411], [3.006, 8.416, 23.874], [1.013, 9.018, 17.145], [3.005, 1.418, 23.868], [9.174, 1.249, 15.558], [8.252, 4.918, 23.872], [4.371, 4.918, 22.4], [9.538, 4.887, 20.248], [8.256, 8.417, 23.875], [8.205, 10.168, 21.918], [5.336, 1.357, 18.492], [5.485, 3.167, 22.115], [2.956, 6.667, 21.917], [5.814, 8.419, 23.926], [6.812, 7.485, 18.789], [0.232, 10.166, 22.113], [7.07, 5.006, 19.824], [4.373, 1.416, 22.398], [6.959, 10.167, 23.504], [5.484, 6.669, 22.112], [4.134, 6.726, 18.034], [6.926, 2.07, 14.383], [6.629, 5.318, 14.021], [5.71, 4.873, 18.215], [4.194, 1.512, 20.281], [9.837, 5.824, 12.166], [0.83, 5.23, 14.117], [1.614, 4.814, 20.008], [2.404, 7.827, 16.144], [10.22, 8.451, 12.118], [6.598, 10.234, 19.025], [2.932, 3.06, 16.102], [3.741, 0.219, 12.671], [2.775, 6.511, 13.461], [5.822, 1.17, 16.608], [9.376, 8.623, 9.784], [9.099, 9.287, 14.135]]}, "notes_on_the_results": {"known_limit": "Where our DFT code holds a lanthanide's 4f shell in the core, it uses pslibrary's PAW files with an added f projector. That projector was set by agreement with VASP, so a repeat in VASP isn't wholly independent. "}, "run_times": ["melt and quench of 2 cells with the learned potential PET-MAD, 64 runs (161 atoms): 2,515 to 6,656 s each on 4 vCPUs (AMD EPYC, Intel Xeon).", "r²SCAN relaxation in our DFT code, 128 runs (161 atoms): 128 to 1,848 s each on 16 vCPUs (AMD EPYC, Intel Xeon).", "HSE06 single point in our DFT code, 4 runs (161 atoms): 502 to 836 s each on 16 vCPUs (AMD EPYC, Intel Xeon)."]}